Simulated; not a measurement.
{"formula": "Cu8ZnAl2", "space_group": "P-1", "property": "electric field gradients and quadrupole couplings", "method": {"name": "r²SCAN", "program": "dft", "known_error": "In our tests on 74 crystals, 83 quadrupole couplings of various elements lay typically 10% from the measured ones, and within 25% four times in five, though small ones can be far off."}, "notes": ["The gradients are for atoms at rest. Vzz is the tensor's principal value of largest size. A coupling is the size of eQVzz/h, for the isotope's tabulated quadrupole moment Q (Stone, IAEA, INDC(NDS)-0833, 2021). A site's number counts its element's sites in the structure's order."], "caution": "Some of these results are doubtful; see the notes after them.", "structure": {"cell": {"a": 4.426, "b": 4.474, "c": 6.837, "alpha": 84.07, "beta": 91.66, "gamma": 81.37}, "sites": [["Cu", "2i", 0.0874, 0.4526, 0.1828], ["Cu", "2i", 0.1766, 0.9065, 0.3637], ["Cu", "2i", 0.2713, 0.3647, 0.545], ["Cu", "2i", 0.4562, 0.2732, 0.908], ["Zn", "1a", 0, 0, 0], ["Al", "2i", 0.3733, 0.8145, 0.7221]], "relaxed_in": "r²SCAN", "starting_structure": "a calculated one from the Alexandria database"}, "values": {"sites": {"Cu1": {"Vzz_1e21_V_per_m2": -1.2, "asymmetry": 0.9, "Vzz_axis": "at 87° to its shortest bond (to Al)", "isotope": "63Cu", "quadrupole_coupling_size_MHz": 6.41, "highest_NQR_line_MHz": 3.61}, "Cu2": {"Vzz_1e21_V_per_m2": -1.76, "asymmetry": 0.98, "isotope": "63Cu", "quadrupole_coupling_size_MHz": 9.39, "highest_NQR_line_MHz": 5.39}, "Cu3": {"Vzz_1e21_V_per_m2": 1.41, "asymmetry": 0.63, "Vzz_axis": "at 77° to its shortest bond (to Cu)", "isotope": "63Cu", "quadrupole_coupling_size_MHz": 7.49, "highest_NQR_line_MHz": 3.99}, "Cu4": {"Vzz_1e21_V_per_m2": -0.76, "asymmetry": 0.9, "Vzz_axis": "at 46° to its shortest bond (to Cu)", "isotope": "63Cu", "quadrupole_coupling_size_MHz": 4.04, "highest_NQR_line_MHz": 2.28}, "Zn": {"Vzz_1e21_V_per_m2": 0.87, "asymmetry": 0.28, "isotope": "67Zn", "quadrupole_coupling_size_MHz": 2.57, "highest_NQR_line_MHz": 0.76}, "Al": {"Vzz_1e21_V_per_m2": 0.21, "asymmetry": 0.79, "isotope": "27Al", "quadrupole_coupling_size_MHz": 0.76, "highest_NQR_line_MHz": 0.208}}}, "ground_state": {"method": "r²SCAN", "program": "dft", "energy_above_hull_meV_per_atom": 18, "magnetic_order": "none"}, "notes_on_the_results": {"notes": ["At Cu1, a coarser mesh of k-points changes the gradient by 9%.", "At Cu2, a coarser mesh of k-points changes the gradient by 6%.", "At Cu3, a coarser mesh of k-points changes the gradient by 8%.", "At Cu4, a coarser mesh of k-points changes the gradient by 11%.", "By Löwdin's projections, Cu1's d orbitals hold 9.78 electrons, and dxy + dx²−y² − (dxz + dyz)/2 − dz² is −0.02, with z along the axis of Vzz; Cu2's d orbitals hold 9.77 electrons, and dxy + dx²−y² − (dxz + dyz)/2 − dz² is −0.02, with z along the axis of Vzz; Cu3's d orbitals hold 9.76 electrons, and dxy + dx²−y² − (dxz + dyz)/2 − dz² is +0.02, with z along the axis of Vzz. These counts move charge from anions to cations, so they compare only between sites with like neighbours, and to about 0.03 electron. A positive imbalance makes Vzz more positive, but uneven p orbitals, which aren't counted, often outweigh it.", "At Zn and Al, a coarser mesh of k-points may change the gradient by up to a quarter, or by 0.04 × 10²¹ V/m² where it is small.", "Where the asymmetry is near 1, Vzz's sign and axis say little."]}, "run_times": {"this_property": ["r²SCAN single point with electric field gradients, 2 runs (11 atoms): 29 s (704 k-points) and 62 s (1,440 k-points) on 16 vCPUs.", "r²SCAN single point (11 atoms, 704 k-points): 41 s on 16 vCPUs (AMD EPYC).", "Together these used 35 vCPU-minutes."]}}